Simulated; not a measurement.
{"formula": "Mn2PtAl", "space_group": "I-4m2", "property": "electric field gradients and quadrupole couplings", "method": {"name": "r²SCAN", "program": "dft", "known_error": "These runs use the DFT code's usual PAW data, as the ground state did."}, "notes": ["The gradients are for atoms at rest. Vzz is the tensor's principal value of largest size. A coupling is the size of eQVzz/h, for the isotope's tabulated quadrupole moment Q (Stone, IAEA, INDC(NDS)-0833, 2021). A site's number counts its element's sites in the structure's order.", "Spin–orbit coupling is left out, which can move the gradients at and beside Pt. In our tests it moved some heavy elements' by next to nothing, and Bi's in Bi₂Se₃ by over half.", "We haven't compared a gradient at Pt with measurement, so the known error doesn't cover it.", "The gradients are those of the magnetic state, whose order, uneven filling of the orbitals or slight distortion can give a site a gradient or an asymmetry that the structure's symmetry forbids. Where it makes a site's atoms differ, the largest is given. An NQR line leaves out the hyperfine field of that order, which would split it.", "The remaining notes are on the crystal's structure and ground state.", "r²SCAN can give a metal moments that are too large, or that the real one lacks, and can choose the wrong order.", "r²SCAN's large moments on Mn made several metals' volumes over 5% too large in our tests."], "caution": "Some of these results are doubtful; see the notes after them.", "structure": {"cell": {"a": 3.959, "c": 7.319}, "sites": [["Mn", "2a", 0, 0, 0], ["Mn", "2c", 0, 0.5, 0.25], ["Pt", "2b", 0, 0, 0.5], ["Al", "2d", 0, 0.5, 0.75]], "relaxed_in": "r²SCAN", "starting_structure": "a calculated one from the Alexandria database"}, "values": {"sites": {"Mn1": {"Vzz_1e21_V_per_m2": 3.96, "asymmetry": 0.34, "isotope": "55Mn", "quadrupole_coupling_size_MHz": 31.6, "highest_NQR_line_MHz": 9.28}, "Mn2": {"Vzz_1e21_V_per_m2": -1.48, "asymmetry": 0.26, "isotope": "55Mn", "quadrupole_coupling_size_MHz": 11.8, "highest_NQR_line_MHz": 3.49}, "Pt": {"Vzz_1e21_V_per_m2": 6.11, "asymmetry": 0.64, "Vzz_axis": "at 65° to its shortest bond (to Al)"}, "Al": {"Vzz_1e21_V_per_m2": 0.57, "asymmetry": 0.43, "isotope": "27Al", "quadrupole_coupling_size_MHz": 2.03, "highest_NQR_line_MHz": 0.589}}}, "ground_state": {"method": "r²SCAN", "program": "dft", "energy_above_hull_meV_per_atom": 4, "magnetic_order": "antiferromagnetic"}, "notes_on_the_results": {"notes": ["By Löwdin's projections in the DFT code, Pt's d orbitals hold 9.04 electrons, and dxy + dx²−y² − (dxz + dyz)/2 − dz² is +0.02, with z along the axis of Vzz. These counts move charge from anions to cations, so they compare only between sites with like neighbours, and to about 0.03 electron. A positive imbalance makes Vzz more positive, but uneven p orbitals, which aren't counted, often outweigh it.", "The gradient at Pt is what is left of large parts that cancel.", "At Mn1, Mn2 and Al, a coarser mesh of k-points may change the gradient by up to a quarter, or by 0.04 × 10²¹ V/m² where it is small.", "The remaining notes are on the crystal's structure and ground state.", "In its magnetic order, a distortion strains the crystal by up to 1.2% and shifts atoms by up to 0.04 Å, which is averaged out in the structure that is given."]}, "run_times": {"this_property": ["r²SCAN single point with electric field gradients (8 atoms, 3,840 k-points, spin-polarised): 2.2 min on 16 vCPUs (Intel Xeon).", "r²SCAN single point with electric field gradients on a coarser k-mesh as a check (8 atoms, 1,728 k-points, spin-polarised): 3.9 min on 16 vCPUs (Intel Xeon).", "r²SCAN single point (8 atoms, 800 k-points, spin-polarised): 51 s on 16 vCPUs (AMD EPYC).", "Together these used 1.9 vCPU-hours."]}}